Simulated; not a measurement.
{"formula": "C18H20Ag2N8", "space_group": "P-1", "property": "refractive index and optical absorption", "method": {"name": "r²SCAN+rVV10 by independent particles, moved to HSE06's gap, without excitons, local fields, phonons or spin–orbit coupling", "program": "dft", "known_error": "In our tests on three crystals of molecules or rare-gas atoms the refractive index was 6 to 9% too high, partly because their relaxed cells are denser than the measured ones."}, "notes": ["Local fields, which are strong in a molecule or a molecular ion, would lower the index most along its bonds, and can halve the birefringence.", "The onsets rest on HSE06's gap, which is too narrow in such crystals, and leave out excitons, which lower a real edge and so take back much of that error, or reverse it. In our two tests, that gap lay 0.3 and 0.4 eV above the measured edge of absorption.", "Coordinates of k are in the reciprocal axes of the conventional cell.", "The remaining notes are on the crystal's structure and ground state.", "In a crystal of molecules, the gap in r²SCAN+rVV10 was typically 35 to 45% narrower than by G₀W₀ in our tests."], "caution": "Some of these results are doubtful; see the notes after them.", "structure": {"cell": {"a": 6.706, "b": 6.786, "c": 10.917, "alpha": 93.57, "beta": 96.48, "gamma": 70.72}, "sites": [["Ag", "2i", 0.2819, 0.0482, 0.4212], ["C", "2i", 0.0451, 0.6424, 0.0873], ["C", "2i", 0.1006, 0.2004, 0.5583], ["C", "2i", 0.146, 0.3013, 0.9862], ["C", "2i", 0.1918, 0.4432, 0.0737], ["C", "2i", 0.2283, 0.8068, 0.8244], ["C", "2i", 0.2163, 0.6345, 0.7311], ["C", "2i", 0.3928, 0.9304, 0.2563], ["C", "2i", 0.3958, 0.3822, 0.151], ["C", "2i", 0.5991, 0.4164, 0.3468], ["N", "2i", -0.0326, 0.2916, 0.6199], ["N", "2i", 0.4013, 0.4455, 0.2675], ["N", "2i", 0.4284, 0.8698, 0.1565], ["N", "2i", 0.4323, 0.7357, 0.8986], ["H", "2i", 0.0827, 0.7532, 0.1536], ["H", "2i", 0.1034, 0.8427, 0.8862], ["H", "2i", 0.0677, 0.6824, 0.6715], ["H", "2i", 0.262, 0.5361, 0.3018], ["H", "2i", 0.2591, 0.1461, 0.9778], ["H", "2i", 0.2148, 0.9498, 0.7777], ["H", "2i", 0.2235, 0.4954, 0.7788], ["H", "2i", 0.4425, 0.7746, 0.9911], ["H", "2i", 0.5829, 0.5611, 0.4007], ["H", "2i", 0.622, 0.2911, 0.4112]], "relaxed_in": "r²SCAN+rVV10", "starting_structure": "a measured one from the Crystallography Open Database"}, "values": {"refractive_index_at_long_wavelengths": 1.78, "electronic_permittivity": 3.16, "refractive_index_at_589_nm": 1.82, "refractive_index_at_589_nm_by_polarisation": {"at 25° from b": 1.63, "at 40° from a": 1.88, "at 39° from c": 1.93}, "birefringence_at_long_wavelengths": 0.269, "birefringence_at_589_nm": 0.291, "abbe_number": 25, "onset_of_direct_absorption_at_1_per_μm_eV": 3.98, "onset_above_band_gap_eV": 0.23, "onset_of_direct_absorption_at_10_per_μm_eV": 4.64, "direct_absorption_at_589_nm_per_μm": 0, "efficiency_of_an_ideal_solar_cell_0.5_μm_thick_by_direct_absorption_percent": 0.1}, "ground_state": {"method": "r²SCAN+rVV10", "program": "dft", "energy_above_hull_meV_per_atom": 216, "magnetic_order": "none"}, "notes_on_the_results": {"notes": ["Every transition is moved up by 0.92 eV, which makes the least direct gap 3.75 eV, as in HSE06. That is also its band gap.", "The transition across r²SCAN+rVV10's least direct gap, at the zone-boundary point k = (0, 0.5, 0), is weak: its Kane energy 2|p|²/m is 0.04 eV, as a mean over polarisations. The first transition at that point whose mean Kane energy is 1 eV or more lies 1.20 eV higher.", "Some polarisation reaches 1 per μm at 3.89 eV, but from 4.23 to 4.50 eV none does, and only at 4.84 eV do they all. The first polarisation lies at 21° from c and the last at 24° from b, 48° apart. In between, the strongest absorption falls back to 0.00 per μm, at 4.34 eV.", "Up to 11 eV, the mean ε₂, smoothed by 0.1 eV, has 5 peaks, of which the lowest in energy and the most prominent are 0.14 at 4.1 eV, 5.1 at 5.2 eV, 4.5 at 6.3 eV and 2.4 at 7.9 eV.", "A weaker band lies below the main absorption, and the onset at 1 per μm may be either's.", "The remaining notes are on the crystal's structure and ground state.", "The crystal's relaxation moved far from the starting structure.", "Its volume ends 10% smaller and its cell's b ends 7% shorter than in the measured structure from which it began. The calculation leaves out thermal and zero-point expansion."]}, "run_times": {"this_property": ["HSE06 single point with band energies (48 atoms, 24 k-points, bands at 4 k-points): 25 s on 32 vCPUs (AMD EPYC).", "r²SCAN+rVV10 single point with independent-particle optics (48 atoms, 40 k-points, 200 bands, k·p interpolation between the k-points): 48 s on 16 vCPUs (AMD EPYC).", "r²SCAN+rVV10 single point with independent-particle optics (48 atoms, 40 k-points, 1 k-point for the optics, 67 empty bands): 25 s on 16 vCPUs (AMD EPYC).", "Together these used 33 vCPU-minutes."]}}